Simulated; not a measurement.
{"formula": "LaNiRh2B", "space_group": "P4/mmm", "property": "plasma frequency and Fermi velocity", "method": {"name": "r²SCAN", "program": "The DFT code and BoltzTraP2 26.3.1", "known_error": "In our tests on 28 metals, its plasma frequencies missed the measured ones by 13% in the median and were mostly too high, most of all in the magnets Fe and FeSn, at 1.7 and 2.6 times the measured."}, "notes": ["BoltzTraP2 interpolated the bands from 252 irreducible k-points. The sums over the Fermi surface are at 300 K, without spin–orbit coupling. The plasma frequency is Drude's, unscreened. All electrons are taken to have one mean free path λ, which isn't calculated. Correlations that make electrons heavier are left out."], "structure": {"cell": {"a": 4.263, "c": 4.08}, "sites": [["La", "1a", 0, 0, 0], ["Ni", "1c", 0.5, 0.5, 0], ["Rh", "2e", 0, 0.5, 0.5], ["B", "1d", 0.5, 0.5, 0.5]], "relaxed_in": "r²SCAN", "starting_structure": "a calculated one from the Alexandria database"}, "values": {"plasma_frequency_eV": 2.89, "rms_fermi_velocity_1e5_m_per_s": 5.97, "resistivity_times_mean_free_path_1e-16_ohm_m2": 39.1, "lowest_plasma_frequency_eV": 2.26, "highest_plasma_frequency_eV": 3.15, "resistivity_times_mean_free_path_along_best_axis_1e-16_ohm_m2": 33.4, "resistivity_times_mean_free_path_along_worst_axis_1e-16_ohm_m2": 59.6}, "ground_state": {"method": "r²SCAN", "program": "dft", "energy_above_hull_meV_per_atom": 21, "magnetic_order": "none"}, "notes_on_the_results": {"notes": ["The plasma frequency is 3.15 eV in the ab plane and 2.26 along c, with a root mean square of 2.89. On their own k-mesh, these sums have 0.13 states per eV and atom at the Fermi level.", "The resistivity times λ is 33.4 × 10⁻¹⁶ Ω m² in the ab plane and 59.6 along c, with a harmonic mean of 39.1."]}, "run_times": {"this_property": ["r²SCAN single point with band energies, 3 runs (5 atoms, 588 k-points): from 9 s (bands at 105 k-points) to 16 s (bands at 320 k-points) on 4 vCPUs (AMD EPYC), summing to 34 s.", "BoltzTraP2, band interpolation and Boltzmann transport, 2 runs (5 atoms, 3 bands): 8 s (252 irreducible k-points) and 10 s (105 irreducible k-points) on 4 vCPUs (AMD EPYC).", "Together these used 3.5 vCPU-minutes."]}}